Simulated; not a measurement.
{"formula": "Gd4NCl5", "space_group": "C2/m", "property": "Bader charges", "method": {"name": "r²SCAN, with Bader's analysis of the density", "program": "our DFT code", "known_error": "In our tests on over 100 crystals, our DFT code's and VASP's mean charges of an element differed by 0.01 e in the median, and by about 0.3 e at most, in perchlorates, where our DFT code's match a calculation with all the electrons."}, "notes": ["Sites are numbered by element in the order of the structure's list, and are given only where an element's atoms differ by 0.05 e or more.", "A Bader charge is not an oxidation state: in a salt it's usually smaller, and in an alloy it also counts how the atoms share the space.", "Our own script averages the atoms' charges, and gives any maximum of the density on a bond between two like atoms of a non-metal or metalloid to those atoms.", "The remaining notes are on the crystal's structure and ground state.", "r²SCAN can choose the wrong magnetic order, or give one to a crystal that really has none."], "caution": "The crystal's structure or ground state is in some doubt; see the notes after the results.", "values": {"mean_charges_e": {"Gd": 1.5, "N": -2.01, "Cl": -0.8}, "charges_of_unlike_sites_e": {"Cl1": -0.82, "Cl2": -0.82, "Cl3": -0.77}, "mean_basin_volumes_Å3": {"Gd": 18.2, "N": 15.3, "Cl": 29.0}}, "structure": {"cell": {"a": 16.868, "b": 3.704, "c": 7.747, "beta": 104.38}, "sites": [["Gd", "4i", 0.1445, 0, 0.0822], ["Gd", "4i", 0.4986, 0, 0.2094], ["N", "2a", 0, 0, 0], ["Cl", "2c", 0, 0, 0.5], ["Cl", "4i", 0.3278, 0, 0.169], ["Cl", "4i", 0.3353, 0, 0.6484]], "relaxed_in": "r²SCAN", "starting_structure": "a calculated one from the Open Quantum Materials Database"}, "ground_state": {"method": "r²SCAN", "program": "our DFT code", "energy_above_hull_meV_per_atom": 32, "magnetic_order": "antiferromagnetic"}, "notes_on_the_results": {"notes": ["The remaining notes are on the crystal's structure and ground state.", "In its magnetic order, a distortion strains the crystal by up to 0.4% and shifts atoms by up to 0.04 Å, which is averaged out in the structure that is given.", "In r²SCAN, a gap as narrow as this crystal's is often half the real one, or less."]}, "run_times": {"this_property": ["Our DFT code, r²SCAN single point with Bader charges (20 atoms, 96 k-points, spin-polarised): 1.7 min on 16 vCPUs (AMD EPYC)."]}}